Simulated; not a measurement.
{"formula": "ScSb3Te6", "space_group": "R-3m", "property": "a calculation that gave no result", "of": {"calculation": "a search for hops corrected by DFT", "settings": {"ion": "Te", "by": "interstitial", "charge": 0, "directions": 1}}, "method": {"name": "a search for hops corrected by DFT, for the crystal as relaxed in r²SCAN+rVV10", "program": "UPET 0.3.1, and the DFT code"}, "notes": ["The remaining notes are on the crystal's structure and ground state.", "Without spin–orbit coupling, a narrow gap in r²SCAN+rVV10 of a compound of Sb, Te, Hg or Tl can be too wide as well as too narrow."], "structure": {"cell": {"a": 8.486, "c": 31.159}, "sites": [["Sc", "6c", 0, 0, 0.3897], ["Sb", "18h", 0.166, 0.834, 0.9348], ["Te", "3a", 0, 0, 0], ["Te", "6c", 0, 0, 0.2133], ["Te", "9e", 0.5, 0, 0], ["Te", "18h", 0.1575, 0.8425, 0.5524]], "relaxed_in": "r²SCAN+rVV10", "starting_structure": "an ordered model of a disordered alloy, made by putting other elements into a structure from the Materials Project or the Crystallography Open Database and relaxing it with the learned potential PET-OMat"}, "ground_state": {"method": "r²SCAN+rVV10", "program": "dft", "energy_above_hull_meV_per_atom": 8, "magnetic_order": "none"}, "notes_on_the_results": {"notes": ["No barrier is given for interstitial Te in a neutral cell, since DFT moves the atoms at the two ends of one hop by over a third of its length in all, so one end may have slid into the other. The search ran in the learned potential PET-MAD, in a supercell of 80 atoms that repeats every 14.3 Å, with the crystal's lattice held. The supercell is neutral, but its interstitial may pass charge to the crystal's bands, and a real one may be charged. As the potential relaxes it, without DFT, the interstitial can rest in several forms. Form A is a pair of Te atoms 2.70 Å apart that share one Te2 site. Form B, which is 0.04 eV higher, is a pair of Te atoms 2.72 Å apart that share one Te4 site. Form C, which is 0.09 eV higher, is a pair of Te atoms 2.70 Å apart that share one Te4 site. Form D, which is 0.13 eV higher, is a pair of Te atoms 2.68 Å apart that share one Te4 site. In r²SCAN+rVV10, with the potential's correction for the cell's size, form B is the lowest, and form A is 0.09 eV higher, form C is 0.20 eV higher and form D is 0.22 eV higher. Energies are counted from the interstitial's lowest form, and the potential's values, with the same correction for the cell's size, are in brackets. Those values, all of the potential's other figures below and the lengths of the hops come from structures that the potential relaxed and DFT didn't. The potential's figures are counted from its own lowest form, which it puts 0.04 eV below the one that is lowest in r²SCAN+rVV10. The interstitial's hops calculated in r²SCAN+rVV10 are one from form C to form D, in which the interstitial only turns in place, 2 atoms moving by 0.83 and 0.82 Å, with its saddle at 0.27 eV (0.19); one from form B to form C, in which 2 atoms move together, by 1.62 and 0.84 Å, at 0.28 eV (0.15); one from form A to form C, in which 3 atoms move together, by 2.13, 1.16 and 0.99 Å, at 0.33 eV (0.27); one from form B to form A, in which 3 atoms move together, by 1.46, 1.41 and 1.16 Å, at 0.33 eV (0.28); one from form C to form C, in which 3 atoms move together, by 1.13, 0.99 and 0.99 Å, at 0.35 eV (0.24); one from form D to form D, in which 3 atoms move together, by 1.94, 1.44 and 1.44 Å, at 0.41 eV (0.28). The potential's own energies, on structures that it relaxed and DFT didn't, give 0.27 eV. Taken as they stand, DFT's give a path along a, or along a like direction in a separate row at 0.33 eV, which includes −0.02 eV for the cell's size, from structures that the potential relaxed and DFT didn't. That figure fails a check, so it may be far off, and doesn't count as a value. The path also needs 1 other kind of hop, with a lower saddle, which only the potential calculated. For such a defect a potential can be much farther from DFT than for a simple ion in a salt. In the supercell the potential has 0.26 eV for the saddle that limits its own easiest path, and on the same structures, with no atom moved, a second potential, PET-OMat, has 0.30 eV."]}, "run_times": {"this_calculation": ["The learned potential PET-MAD, relaxations and nudged elastic bands for an interstitial's hops, then single points of the smaller cell in PET-OMat (81 atoms, at least 17 paths, minima and saddles relaxed again with 321 atoms): 27 min on 16 vCPUs (AMD EPYC).", "The learned potential PET-MAD, finite-difference Hessian to precondition DFT's steps, 10 runs (81 atoms): 60 to 92 s each on 4 vCPUs (AMD EPYC), summing to 12 min.", "r²SCAN+rVV10 single point, 21 runs (81 atoms, 4 k-points, spin-polarised): 58 to 97 s each on 16 vCPUs (AMD EPYC), summing to 26 min.", "Together these used 15 vCPU-hours."]}}